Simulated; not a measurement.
{"formula": "C10H22Cl2CuN2", "space_group": "C2", "property": "refractive index and optical absorption", "method": {"name": "r²SCAN+rVV10 by independent particles, moved to HSE06's gap, without excitons, local fields, phonons or spin–orbit coupling", "program": "dft", "known_error": "We have no test on magnets, and in our tests on 54 other crystals with direct gaps over 1.2 eV, it missed the refractive index measured below the gap by 3% on average."}, "notes": ["The onsets share the error of HSE06's gap. In our tests on 44 magnetic insulators of 3d metals, HSE06 missed the measured gap, mostly an edge of absorption, by 0.7 eV on average, and was usually too wide.", "The remaining notes are on the crystal's structure and ground state.", "r²SCAN binds monovalent Cu in halides too weakly against divalent Cu and the metal, by 0.3 to 0.5 eV for each Cu atom in our tests against measurement. So it makes the real CuCl, CuBr and CuI unstable, and halides with less Cu too stable.", "Without a U, the gap in r²SCAN+rVV10 of a compound with moments on an open d shell can be several times too narrow.", "r²SCAN+rVV10 can choose the wrong magnetic order, or give one to a crystal that really has none."], "caution": "Some of these results are doubtful; see the notes after them.", "structure": {"cell": {"a": 8.407, "b": 10.489, "c": 7.911, "beta": 117.52}, "sites": [["N", "4c", 0.1155, -0.001, 0.1946], ["H", "4c", 0.0242, 0.2434, 0.2628], ["H", "4c", 0.024, 0.9069, 0.367], ["H", "4c", 0.0982, 0.0662, 0.4373], ["H", "4c", 0.1127, 0.0374, 0.7641], ["H", "4c", 0.1152, 0.4457, 0.1696], ["H", "4c", 0.1189, 0.4759, 0.7626], ["H", "4c", 0.1396, 0.5526, 0.5737], ["H", "4c", 0.1952, 0.1189, 0.0379], ["H", "4c", 0.1939, 0.3602, 0.0318], ["H", "4c", 0.177, 0.3852, 0.608], ["H", "4c", 0.2554, 0.2404, 0.328], ["Cu", "2a", 0, 0.8536, 0], ["C", "4c", 0.0245, 0.0031, 0.3158], ["C", "4c", 0.0935, 0.3594, 0.0844], ["C", "4c", 0.0922, 0.1207, 0.0863], ["C", "4c", 0.1212, 0.241, 0.2064], ["C", "4c", 0.1922, 0.4764, 0.6796], ["Cl", "4c", 0.0972, 0.703, 0.23]], "relaxed_in": "r²SCAN+rVV10", "starting_structure": "a measured one from the Crystallography Open Database"}, "values": {"refractive_index_at_long_wavelengths": 1.68, "electronic_permittivity": 2.81, "refractive_index_at_589_nm": 1.71, "refractive_index_at_589_nm_by_polarisation": {"at 4° from a": 1.64, "nearly perpendicular to the ab plane": 1.74, "along b": 1.75}, "birefringence_at_long_wavelengths": 0.087, "birefringence_at_589_nm": 0.113, "abbe_number": 21, "onset_of_direct_absorption_at_1_per_μm_eV": 3.07, "onset_above_band_gap_eV": 0.05, "onset_of_direct_absorption_at_10_per_μm_eV": 3.07, "direct_absorption_at_589_nm_per_μm": 0, "efficiency_of_an_ideal_solar_cell_0.5_μm_thick_by_direct_absorption_percent": 0.8}, "ground_state": {"method": "r²SCAN+rVV10", "program": "dft", "energy_above_hull_meV_per_atom": 134, "magnetic_order": "antiferromagnetic"}, "notes_on_the_results": {"notes": ["Every transition is moved up by 1.70 eV, which makes the least direct gap 3.07 eV, as in HSE06. The band gap in HSE06 is 3.02 eV, and without phonons nothing is absorbed between the two.", "The transition across r²SCAN+rVV10's least direct gap is weak: its Kane energy 2|p|²/m is 0.06 eV, as a mean over polarisations. No transition at that point up to 3.0 eV higher has a mean Kane energy of 1 eV. But absorption is strong just above that gap, so the transition across the least direct gap doesn't describe the edge.", "Up to 10 eV, the mean ε₂, smoothed by 0.1 eV, has peaks of 0.43 at 4.1 eV, 2.4 at 5.0 eV, 0.57 at 5.8 eV and 1.3 at 8.2 eV.", "Sunlight (AM1.5G) offers 1.7 mA/cm² above the band gap of 3.02 eV, of which a film 500 nm thick on a mirror, with no reflection at its front, absorbs 0.3 by direct transitions. With only the radiative loss of a perfect absorber with that gap, a film's efficiency would be 0.8%. That is as uncertain as the absorption near the edge.", "The shift exceeds the gap that it corrects, so the strength of the absorption near the edge is uncertain. Where that absorption is strong, the index is uncertain too, even at long wavelengths. In a magnet one shift for all transitions is crude, and those within an ion's own shell, which colour many such crystals, are missing. Local fields, which are strong in a molecule or a molecular ion, would lower the index most along its bonds, and can halve the birefringence.", "The remaining notes are on the crystal's structure and ground state.", "Its volume ends 7% smaller than in the measured structure from which it began. The calculation leaves out thermal and zero-point expansion."]}, "run_times": {"this_property": ["HSE06 single point with band energies (74 atoms, 16 k-points, bands at 6 k-points, spin-polarised): 3.8 min on 32 vCPUs (Intel Xeon).", "r²SCAN+rVV10 single point with independent-particle optics (74 atoms, 72 k-points, 267 bands, k·p interpolation between the k-points, spin-polarised): 3.3 min on 16 vCPUs (AMD EPYC).", "r²SCAN+rVV10 single point with independent-particle optics (74 atoms, 72 k-points, 1 k-point for the optics, 86 empty bands, spin-polarised): 2.5 min on 16 vCPUs (AMD EPYC).", "Together these used 3.6 vCPU-hours."]}}